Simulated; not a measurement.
{"formula": "CuAgAu4Zn2", "space_group": "R-3m", "property": "Mössbauer parameters", "of": {"nucleus": "197Au"}, "method": {"name": "r²SCAN", "program": "dft", "known_error": "Those of linear gold(I) were 11 to 38% too small, and those of square-planar gold(III) up to 1.9 mm/s off, most of all where the measured one is near zero."}, "notes": ["Spin–orbit coupling is left out, which can move the gradients at and beside Au. In our tests it moved some heavy elements' by next to nothing, and Bi's in Bi₂Se₃ by over half."], "caution": "Some of these results are doubtful; see the notes after them.", "values": {"sites": {"Au1": {"isomer_shift_mm_per_s": null, "quadrupole_splitting_mm_per_s": null}, "Au2": {"isomer_shift_mm_per_s": null, "quadrupole_splitting_mm_per_s": 0.18, "Vzz_1e21_V_per_m2": 1.66, "asymmetry": 0, "Vzz_axis": "along c (along its bonds to Ag and Zn)"}}}, "structure": {"cell": {"a": 4.453, "c": 22.109}, "sites": [["Cu", "3a", 0, 0, 0], ["Ag", "3b", 0, 0, 0.5], ["Au", "6c", 0, 0, 0.1176], ["Au", "6c", 0, 0, 0.3696], ["Zn", "6c", 0, 0, 0.2473]], "relaxed_in": "r²SCAN", "starting_structure": "a calculated one from the Alexandria database"}, "ground_state": {"method": "r²SCAN", "program": "dft", "energy_above_hull_meV_per_atom": 23, "magnetic_order": "none"}, "notes_on_the_results": {"notes": ["The parameters are for atoms at rest. Velocities are for the γ ray of 77.3 keV. The splitting has the sign of eQVzz, for the ground level's tabulated quadrupole moment Q of +547 mb (Stone, IAEA, INDC(NDS)-0833, 2021). A site's number counts its element's sites in the structure's order.", "At Au1 the isomer shift comes out as +2.05 mm/s.", "At Au1 the calculation gives a quadrupole splitting of −0.01 mm/s, from Vzz = −0.129 along c (along its bonds to Cu and Zn) and η = 0 (a coarser mesh of k-points changes it by 0.02 mm/s), with Vzz in 10²¹ V/m². The mesh changes the quadrupole splitting by more than its size, so it isn't given as a value.", "At Au2 the isomer shift comes out as +1.09 mm/s.", "At Au2, a coarser mesh of k-points changes the quadrupole splitting by 0.01 mm/s.", "By Löwdin's projections in the DFT code, Au1's d orbitals hold 9.79 electrons, and dxy + dx²−y² − (dxz + dyz)/2 − dz² is −0.01, with z along the axis of Vzz; Au2's d orbitals hold 9.79 electrons, and dxy + dx²−y² − (dxz + dyz)/2 − dz² is 0.00, with z along the axis of Vzz. These counts move charge from anions to cations, so they compare only between sites with like neighbours, and to about 0.03 electron. A positive imbalance makes Vzz more positive, but uneven p orbitals, which aren't counted, often outweigh it.", "The isomer shift is against a source in Pt, from the density at the nucleus by a straight line that is fitted to the measured shifts of 12 sites. It misses those by nearly a fifth of their range, so the shift isn't given as a value."]}, "run_times": {"this_property": ["r²SCAN single point with electric field gradients (8 atoms, 2,916 k-points): 2.1 min on 4 vCPUs (Intel Xeon).", "r²SCAN single point with electric field gradients on a coarser k-mesh as a check (8 atoms, 1,372 k-points): 50 s on 4 vCPUs (Intel Xeon).", "r²SCAN single point (8 atoms, 864 k-points): 32 s on 4 vCPUs (AMD EPYC).", "Together these used 14 vCPU-minutes."]}}